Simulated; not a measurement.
{"formula": "CaMg2WN4", "space_group": "Pmn2_1", "property": "Raman spectrum", "method": {"name": "harmonic modes at Γ, from force constants, Born charges and Raman tensors by perturbation theory in r²SCAN, with Placzek's formula for a powder's areas at 532 nm and 300 K, off resonance", "program": "The DFT code, with our own scripts for the modes, their symmetries and their areas", "known_error": "In our tests on 40 insulators, half of 110 measured Raman lines were met within 1.4%, and nine in ten within 7%; the line of largest area was the one that is measured strongest in 8 of 10 crystals (whose spectra we took from memory), and no efficiency was set against a measured one."}, "notes": ["Strongest means of largest area. Widths aren't calculated, and a narrow line may stand taller.", "Only a few kinds of bond are examined in naming a mode's motion, so it may also stretch others.", "Stability away from Γ wasn't calculated.", "The values leave out spin–orbit coupling.", "The remaining notes are on the crystal's structure and ground state.", "The gap in r²SCAN is typically 20 to 30% too narrow, by our tests."], "structure": {"cell": {"a": 7.197, "b": 5.845, "c": 5.335}, "sites": [["Ca", "2a", 0, 0.1694, 0], ["Mg", "4b", 0.2469, 0.3308, 0.4832], ["W", "2a", 0, 0.8134, 0.474], ["N", "2a", 0, 0.1323, 0.5401], ["N", "2a", 0, 0.7845, 0.1272], ["N", "4b", 0.2122, 0.6686, 0.5949]], "relaxed_in": "r²SCAN", "starting_structure": "a calculated one from the Alexandria database"}, "values": {"lines_allowed_by_symmetry": 45, "strongest_line_cm-1": 916, "strongest_line_percent_of_area": 39, "strongest_line_efficiency_1e-9_per_cm_per_sr": 230, "total_efficiency_1e-9_per_cm_per_sr": 580, "lines": [{"frequency_cm-1": 113, "symmetry": "A2", "area_percent_of_strongest": 1, "kinetic_energy_and_motion": "W 59%, Ca 23%, N 17%"}, {"frequency_cm-1": 136, "symmetry": "B2", "area_percent_of_strongest": "<1", "kinetic_energy_and_motion": "W 82%"}, {"frequency_cm-1": 137, "symmetry": "A1", "area_percent_of_strongest": 2, "kinetic_energy_and_motion": "W 84%"}, {"frequency_cm-1": 168, "symmetry": "A1", "area_percent_of_strongest": 8, "kinetic_energy_and_motion": "Ca 67%, N 18%, Mg 15%"}, {"frequency_cm-1": 181, "symmetry": "B2", "area_percent_of_strongest": "<1", "kinetic_energy_and_motion": "Ca 84%"}, {"frequency_cm-1": 183, "symmetry": "A2", "area_percent_of_strongest": 2, "kinetic_energy_and_motion": "Mg 66%, N 34%"}, {"frequency_cm-1": 209, "symmetry": "A1", "area_percent_of_strongest": 6, "kinetic_energy_and_motion": "Ca 80%, W 16%"}, {"frequency_cm-1": 211, "symmetry": "B1", "area_percent_of_strongest": 2, "kinetic_energy_and_motion": "Ca 37%, Mg 31%, N 23%"}, {"frequency_cm-1": 223, "symmetry": "A2", "area_percent_of_strongest": 7, "kinetic_energy_and_motion": "Ca 42%, W 30%, N 21%"}, {"frequency_cm-1": 228, "symmetry": "B2", "area_percent_of_strongest": "<1", "kinetic_energy_and_motion": "Ca 72%, W 21%"}, {"frequency_cm-1": 255, "symmetry": "A2", "area_percent_of_strongest": "<1", "kinetic_energy_and_motion": "Mg 79%"}, {"frequency_cm-1": 261, "symmetry": "B1", "area_percent_of_strongest": "<1", "kinetic_energy_and_motion": "Mg 66%, N 16%"}, {"frequency_cm-1": 270, "symmetry": "B2", "area_percent_of_strongest": "<1", "kinetic_energy_and_motion": "N 52%, Mg 40%"}, {"frequency_cm-1": 278, "symmetry": "A1", "area_percent_of_strongest": "<1", "kinetic_energy_and_motion": "Mg 70%"}, {"frequency_cm-1": 288, "symmetry": "B1", "area_percent_of_strongest": "<1", "kinetic_energy_and_motion": "Mg 57%, Ca 23%"}, {"frequency_cm-1": 309, "symmetry": "A2", "area_percent_of_strongest": 1, "kinetic_energy_and_motion": "Mg 90%"}, {"frequency_cm-1": 317, "symmetry": "A1", "area_percent_of_strongest": 8, "kinetic_energy_and_motion": "Mg 36%, N 34%, Ca 27%"}, {"frequency_cm-1": 323, "symmetry": "B1", "area_percent_of_strongest": 2, "kinetic_energy_and_motion": "Mg 83%"}, {"frequency_cm-1": 334, "symmetry": "A1", "area_percent_of_strongest": 4, "kinetic_energy_and_motion": "Mg 91%"}, {"frequency_cm-1": 338, "symmetry": "B2", "area_percent_of_strongest": 3, "kinetic_energy_and_motion": "Mg 65%, N 18%"}, {"frequency_cm-1": 356, "symmetry": "B2", "area_percent_of_strongest": 3, "kinetic_energy_and_motion": "Mg 84%"}, {"frequency_cm-1": 376, "symmetry": "A1", "area_percent_of_strongest": 2, "kinetic_energy_and_motion": "N 64%, Mg 34%"}, {"frequency_cm-1": 377, "symmetry": "B2", "area_percent_of_strongest": "<1", "kinetic_energy_and_motion": "Mg 56%, N 37%"}, {"frequency_cm-1": 401, "symmetry": "A2", "area_percent_of_strongest": 11, "kinetic_energy_and_motion": "N 71%, Ca 24%"}, {"frequency_cm-1": 417, "symmetry": "B1", "area_percent_of_strongest": "<1", "kinetic_energy_and_motion": "N 74%, Mg 17%"}, {"frequency_cm-1": 430, "symmetry": "A2", "area_percent_of_strongest": 1, "kinetic_energy_and_motion": "N 67%, Mg 30%"}, {"frequency_cm-1": 441, "symmetry": "A1", "area_percent_of_strongest": 11, "kinetic_energy_and_motion": "N 76%, Mg 21%"}, {"frequency_cm-1": 442, "symmetry": "B2", "area_percent_of_strongest": 16, "kinetic_energy_and_motion": "N 90%"}, {"frequency_cm-1": 444, "symmetry": "B1", "area_percent_of_strongest": 4, "kinetic_energy_and_motion": "N 97%"}, {"frequency_cm-1": 468, "symmetry": "A1", "area_percent_of_strongest": 8, "kinetic_energy_and_motion": "N 89%"}, {"frequency_cm-1": 493, "symmetry": "B1", "area_percent_of_strongest": 9, "kinetic_energy_and_motion": "N 81%, Mg 18%"}, {"frequency_cm-1": 499, "symmetry": "B2", "area_percent_of_strongest": 9, "kinetic_energy_and_motion": "N 92%"}, {"frequency_cm-1": 512, "symmetry": "A2", "area_percent_of_strongest": "<1", "kinetic_energy_and_motion": "N 89%"}, {"frequency_cm-1": 513, "symmetry": "B2", "area_percent_of_strongest": 2, "kinetic_energy_and_motion": "N 84%"}, {"frequency_cm-1": 514, "symmetry": "A1", "area_percent_of_strongest": 4, "kinetic_energy_and_motion": "N 91%"}, {"frequency_cm-1": 537, "symmetry": "A2", "area_percent_of_strongest": 8, "kinetic_energy_and_motion": "N 87%"}, {"frequency_cm-1": 540, "symmetry": "B1", "area_percent_of_strongest": 4, "kinetic_energy_and_motion": "N 87%"}, {"frequency_cm-1": 704, "symmetry": "A1", "area_percent_of_strongest": 2, "kinetic_energy_and_motion": "N 91%; stretches W–N"}, {"frequency_cm-1": 740, "symmetry": "A1", "area_percent_of_strongest": 7, "kinetic_energy_and_motion": "N 93%; stretches W–N"}, {"frequency_cm-1": 743, "symmetry": "B2", "area_percent_of_strongest": 1, "kinetic_energy_and_motion": "N 92%; stretches W–N"}, {"frequency_cm-1": 746, "symmetry": "B1", "area_percent_of_strongest": "<1", "kinetic_energy_and_motion": "N 91%; stretches W–N"}, {"frequency_cm-1": 782, "symmetry": "B2", "area_percent_of_strongest": "<1", "kinetic_energy_and_motion": "N 93%; stretches W–N"}, {"frequency_cm-1": 801, "symmetry": "A2", "area_percent_of_strongest": "<1", "kinetic_energy_and_motion": "N 92%; stretches W–N"}, {"frequency_cm-1": 916, "symmetry": "A1", "area_percent_of_strongest": 100, "kinetic_energy_and_motion": "N 100%; stretches W–N"}, {"frequency_cm-1": 924, "symmetry": "B2", "area_percent_of_strongest": "<1", "kinetic_energy_and_motion": "N 98%; stretches W–N"}], "optical_modes_by_where_symmetry_allows_them": {"Raman": "10A2", "Raman and infrared": "13A1 + 9B1 + 13B2"}, "mean_electronic_permittivity": 4.64}, "ground_state": {"method": "r²SCAN", "program": "dft", "energy_above_hull_meV_per_atom": 1, "magnetic_order": "none"}, "notes_on_the_results": {"notes": ["In the vibration at 916 cm⁻¹, with the largest move of an atom taken as 0.1 Å, the first-order changes of length include +0.07 to +0.10 Å for W–N (1.86 to 1.90 Å long, and changing most at 1.86), −0.05 to −0.04 Å for Mg–N (2.08 to 2.14 Å long, and changing most at 2.09) and −0.04 to −0.01 Å for Ca–N (2.33 to 2.46 Å long, and changing most at 2.33).", "For the three strongest lines, the sites with at least 15% of the kinetic energy are: N3 (61%), N2 (23%) and N1 (16%) in the A1 line at 916 cm⁻¹; N2 (64%) and N1 (23%) in the B2 line at 442 cm⁻¹; N2 (59%) and Mg (21%) in the A1 line at 441 cm⁻¹. An element's sites are numbered in the structure's order.", "Polar modes are given at their transverse frequencies, with only the Raman area that is scattered within about 15 cm⁻¹ of those. Their longitudinal and oblique waves scatter at other frequencies, up to 930 cm⁻¹, and are left out of the lines, the total and the shares."]}, "run_times": {"this_property": ["r²SCAN DFPT Γ-point phonons, permittivity and Born charges with their ground state (16 atoms, 48 k-points, further k-points of its own for the field's response): 24 s on 16 vCPUs (AMD EPYC).", "r²SCAN DFPT Raman tensors and χ⁽²⁾ with their ground state (16 atoms, 3×3×3 k-mesh, 48-point k-mesh for the density and further k-points of its own for the field's response): 54 s on 16 vCPUs (AMD EPYC).", "Together these used 21 vCPU-minutes."]}}